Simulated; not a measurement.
{"formula": "Zr3Rh4", "space_group": "R-3", "property": "relaxed structure and formation energy", "method": {"name": "r²SCAN", "program": "dft", "known_error": "On alloys and other crystals with few anions or none in our tests, it missed measured formation enthalpies by 0.05 eV per atom and volumes by 1.5% on average. Its competing phases and elements may have used one too. Put on one zero, their energies agreed within 0.13 meV per atom in nine of ten, but about one magnetic run in fifty ended in another state."}, "notes": ["A learned potential took the relaxation's first steps, and DFT finished it. No distortion of lower symmetry was looked for, except any that an order of spins or orbitals brings, so the crystal may be unstable against one.", "The hull is built from a list of measured and predicted phases of these elements, in the same method. Most of those were relaxed by a learned potential and then loosely by DFT, which in a few left the potential's cell as it was.", "In our tests the cohesive energies of 22 transition metals missed by 0.4 eV per atom on average, and a compound carries its elements' errors in proportion.", "The states at the Fermi level are averaged over about 0.1 eV.", "A label such as Rh1 counts that element's sites, in the structure's order.", "The formation energy is relative to ω-Zr (lower in r²SCAN than its usual form) and fcc Rh.", "Our list of phases has no other structure of this formula, so none was compared."], "values": {"formation_energy_eV_per_atom": -0.875, "energy_above_hull_meV_per_atom": 0, "cohesive_energy_eV_per_atom": 6.42, "band_gap_eV": 0.0, "states_at_fermi_level_per_eV_per_atom": 0.61, "unenhanced_sommerfeld_coefficient_mJ_per_K2_per_mol_of_atoms": 1.44, "density_g_per_cm3": 9.55, "volume_Å3_per_atom": 17.02, "magnetic_order": "none", "dimensions_of_bonding": 3, "is_polar": false, "nearest_neighbours_Å": {"Zr–Rh": 2.67, "Rh–Rh": 2.78}, "neighbours": {"Zr": "9 Rh at 2.67 to 3.20 Å and 5 Zr (1 at 3.24 and 4 at 3.50 Å)", "Rh1": "6 Zr at 2.73 Å and 8 Rh (2 at 2.78 and 6 at 3.26 Å)", "Rh2": "8 Rh (2 at 2.78 and 6 at 3.09 Å) and 6 Zr at 2.86 Å", "Rh3": "7 Zr at 2.67 to 3.20 Å and 5 Rh at 2.95 to 3.26 Å"}, "lowest_mixture_of_other_formulas": [{"formula": "Zr3Rh5", "space_group": "Cmcm", "share_of_atoms": 0.571, "formation_energy_eV_per_atom": -0.865, "structure_is_from": "the Materials Project"}, {"formula": "ZrRh", "space_group": "Pnma", "share_of_atoms": 0.429, "formation_energy_eV_per_atom": -0.871, "structure_is_from": "the Materials Project"}], "energy_above_that_mixture_meV_per_atom": -8}, "structure": {"cell": {"a": 12.176, "c": 5.569}, "sites": [["Zr", "18f", 0.038, 0.2153, 0.2273], ["Rh", "3a", 0, 0, 0], ["Rh", "3b", 0, 0, 0.5], ["Rh", "18f", 0.0432, 0.2522, 0.716]], "relaxed_in": "r²SCAN", "before_relaxation": {"source": "a calculated one from the Materials Cloud three-dimensional crystals database, as copied in the data set Massive Atomic Diversity", "space_group": "R-3", "cell": {"a": 12.065, "c": 5.527}, "sites": [["Zr", "18f", 0.0391, 0.2161, 0.2245], ["Rh", "3a", 0, 0, 0], ["Rh", "3b", 0, 0, 0.5], ["Rh", "18f", 0.0445, 0.2529, 0.7127]]}}, "notes_on_the_results": {"notes": ["The relaxed crystal is itself among the listed phases, one from Alexandria.", "No lower state came from starting with parallel spins."]}, "run_times": {"relaxation_and_ground_state": ["The learned potential PET-MAD, first guess at the structure, which DFT may not use (14 atoms): 15 s on 4 vCPUs (AMD EPYC).", "r²SCAN single point, 2 runs (14 atoms): 9 s (135 k-points, light settings) and 12 s (54 k-points, spin-polarised) on 4 vCPUs (AMD EPYC).", "r²SCAN single point, 3 runs (14 atoms): from 6 s (135 k-points, spin-polarised, light settings) to 13 s (490 k-points) on 16 vCPUs (AMD EPYC), summing to 27 s.", "r²SCAN relaxation (14 atoms, 175 k-points, 5 steps): 11 s on 16 vCPUs (AMD EPYC).", "r²SCAN single point with band energies (14 atoms, 200 k-points, bands at 192 k-points): 14 s on 16 vCPUs (AMD EPYC).", "Together these used 16 vCPU-minutes."]}}